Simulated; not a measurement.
{"formula": "Li2C6H4O8S2·2H2O", "space_group": "P-1", "property": "point defect", "of": {"defect": "N on O's site", "site": ["O", "2i", 0.11, 0.8623, 0.6471]}, "method": {"name": "HSE06 supercell at one k-point, with the atoms held where r²SCAN+rVV10 left them after a search in PBEsol, and corrected for its size", "program": "VASP 6.6.1, with our DFT code for the band gap and the permittivities, and pydefect 0.10.1 for the correction", "known_error": "Only two deep acceptors' levels were checked, which were 0.06 and 0.13 eV deeper than measured; it binds localised holes less deeply than our study in r²SCAN, by up to 2 eV in the widest gaps."}, "notes": ["Charges from +1 to −1 were calculated, in a supercell of 112 atoms whose images lie 10.6 Å apart. There, at one mean-value k-point, away from Γ, VASP relaxed eleven defect structures with PBEsol, and then, with r²SCAN+rVV10, the best at each charge that the defect held. A relaxation stops, often at its first step in the second functional, once it is predicted to gain under 4 meV more in the first or 8 meV in the second, and that gain is counted. One that runs out of steps may have up to 50 meV left. The size correction (after Kumagai and Oba) uses a static permittivity of 4.0 to 4.9 by axis. Of three sites it is on the one that is lowest at a charge of −1, by 0.55 and 0.56 eV in PBEsol. Its other charges were started only there, and on another site its levels may differ. Of the five sites that O has, only three were calculated.", "Only the nearest neighbours are listed, so longer bonds may be left out.", "The remaining notes are on the crystal's structure and ground state.", "The gap in r²SCAN+rVV10 is typically 20 to 30% too narrow, by our tests."], "caution": "Some of these results are doubtful; see the notes after them.", "structure": {"cell": {"a": 4.686, "b": 7.057, "c": 8.341, "alpha": 92.62, "beta": 95.51, "gamma": 101.29}, "sites": [["Li", "2i", 0.1804, 0.3529, 0.4726], ["H", "2i", 0.0032, 0.0753, 0.2818], ["H", "2i", 0.2344, 0.9757, 0.6078], ["H", "2i", 0.3348, 0.8078, 0.9541], ["H", "2i", 0.3718, 0.7324, 0.6853], ["C", "2i", 0.4065, 0.6729, 0.9729], ["C", "2i", 0.4048, 0.5984, 0.1241], ["C", "2i", 0.5022, 0.5744, 0.8471], ["O", "2i", 0.11, 0.8623, 0.6471], ["O", "2i", 0.0796, 0.5903, 0.3586], ["O", "2i", 0.1892, 0.8893, 0.2162], ["O", "2i", 0.4387, 0.2068, 0.5987], ["O", "2i", 0.5074, 0.641, 0.6972], ["S", "2i", 0.298, 0.7291, 0.2853]], "relaxed_in": "r²SCAN+rVV10", "starting_structure": "a measured one from the Crystallography Open Database"}, "values": {"host_band_gap_eV": 4.18, "stable_charges": [0, -1], "further_charges_may_be_stable": true, "transition_levels": [{"charges": "0/-1", "above_valence_band_eV": 1.54, "below_conduction_band_eV": 2.64}]}, "ground_state": {"method": "r²SCAN+rVV10", "program": "our DFT code", "energy_above_hull_meV_per_atom": 126, "magnetic_order": "none"}, "notes_on_the_results": {"notes": ["VASP then ran HSE06 on two of the defect's structures and on the perfect cell, with the atoms held. Those are the states that were stable in r²SCAN or might become so, and the hybrid hasn't tested any other charge. The valence-band top is the perfect cell's highest level, moved by r²SCAN's step from its k-point to the true top, and the gap of 4.2 eV is HSE06's by our DFT code.", "As the Fermi level rises through the gap, the defect's charge goes from 0 to −1. (0/−1) lies 1.54 eV above the valence-band top and 2.64 eV below the conduction-band bottom. No positive state was found to be stable in the gap (but no starting structure put a second hole into the first one's distortion).", "Counting from the valence-band top, the study from r²SCAN+rVV10's energies, in the same gap, has (0/−1) at 2.31 eV. That study's energy at a charge of 0 isn't plain r²SCAN's, whose self-interaction tends to spread a carrier. The trapped hole's energy is taken from its orbital, as calculated in the same structure without that carrier.", "At a charge of −1, it has 3 H at 1.02 Å, where O had 2 H at 0.98 Å. At a charge of 0, with one unpaired electron and 79% of the atoms' spin on two O and two C, it has 3 H at 1.02 Å, where O had 2 H at 0.98 Å.", "With self-interaction taken out, the study in r²SCAN traps a hole 2.31 eV from the valence-band top, at a charge of 0. Methods can differ by half an eV or more on such a carrier, even on one structure.", "HSE06 often makes so wide a gap too narrow, by a few tenths of an eV or, in the widest, by over 2 eV, so levels may lie further from one edge or both than is given, and one just inside the true gap may be missed."]}, "run_times": {"this_property": ["Our DFT code, r²SCAN single point, 2 runs (28 atoms): 6 s (40 k-points) and 15 s (160 k-points) on 16 vCPUs (AMD EPYC).", "Our DFT code, r²SCAN single point with band energies, 2 runs (28 atoms, 40 k-points): 10 s (bands at 23 k-points) and 15 s (bands at 141 k-points) on 16 vCPUs (AMD EPYC).", "Our DFT code, HSE06 single point with band energies (28 atoms, 24 k-points, bands at 2 k-points): 47 s on 16 vCPUs (AMD EPYC).", "Our DFT code, r²SCAN single point with band energies (28 atoms, 72 k-points, bands at 4 k-points): 14 s on 16 vCPUs (Intel Xeon).", "Our DFT code, r²SCAN DFPT Γ-point phonons, permittivity and Born charges with their ground state (28 atoms, 40 k-points, further k-points of its own for the field's response): 99 s on 16 vCPUs (Intel Xeon).", "pydefect, finite-size charge corrections, 26 runs: 2 to 4 s each on 4 vCPUs, summing to 74 s.", "Its runs, timed or not, include those on the perfect crystal, and the semilocal search for the defect's structures."]}}